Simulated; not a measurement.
{"film": "amorphous SiO₂ of low density", "guest": "Al", "method": "Plane-wave PAW DFT in our DFT code, at Γ, in fixed periodic cells with one added atom of the guest. Many starts were proposed by a learned potential, and r²SCAN found every structure here, with a cutoff of 330 eV, coarse grids and a held total spin. Energies are single points at those structures, with a free spin and the program's search for lower electronic states, in r²SCAN, r²SCAN+rVV10 and PBEsol at 570 eV, and in HSE06 and DD-PBE0 at 510 eV. (The cutoffs are smooth, and the program's warnings quote their upper ends, 10% higher.) Another method may prefer another site, spin or path than r²SCAN's. DD-PBE0 is PBE0 with 1/ε∞ of exact exchange, here 0.51. A full shell with a wide gap was tested for a magnetic state only in r²SCAN. There is no spin–orbit coupling, and no thermal or zero-point term. A cell's highest filled and lowest empty Kohn–Sham levels are given where they lie at the guest, shifted for its images, which can put them outside the gap.", "cells": "The film is modelled by 5 periodic cells, with no surface, which were chosen from 12 for a low energy and a wide gap. Each was built from chosen groups, with no dangling bond, by Wooten, Winer and Weaire's bond switching on our own rough springs, at a chosen 1.8 g/cm³, so its chemistry is assumed, and a deposited film has more defects. The learned potential PET-MAD-S 1.6 then relaxed each, with or without a brief anneal, and kept whichever of 60 or more local disturbances lowered it, and r²SCAN+rVV10 relaxed it to zero stress. This record uses 2 of them.", "check_against_measurements": "We found no measured energy of solution or charge level to check these against. Ten ions' bonds in silica, two silicate glasses and As₂Se₃ were a mean of 3.7% from those in X-ray absorption, and mostly too long, which missed our mark of 3%. The measured ions have compensating charges nearby, which these lack, and six are in a glass of another composition.", "known_errors": "Cells scatter by a median 0.14 eV, and in 10 trials another seed's first search moved the stablest energy by a mean of 0.15 eV (each about 6% of a typical one), and at worst by 0.65 eV. In cells four times as large, 9 energies at charge +1 moved by a mean of 0.02 eV (about 1%), 16 at +2 by 0.10 eV (2%), and 10 at higher charges by 0.25 eV (5%), and at worst by 0.53 eV. About a tenth of charged sites have a potential that is centred away from the guest, and can be further off. VASP's r²SCAN, at the same structures, differed from 21 energies of solution by a mean of 0.04 eV (1.5%). A search twice as hard found a site over 0.1 eV lower for 16 of 81 charges, and ended that much higher for 3. Real films have rarer and deeper sites, and other defects, than a few small cells do, and their density may differ.", "film_alone": {"atoms_in_a_cell": {"Si": 36, "O": 72}, "density_g_per_cm3": 1.97, "r²SCAN_permittivity_at_Γ_as_a_median_of_three_cells": {"static": 3.31, "optical": 1.98}, "gap_at_Γ_eV": {"r²SCAN": 6.48, "r²SCAN+rVV10": 6.36, "PBEsol": 5.73, "HSE06": 7.53, "DD-PBE0": 10.99}}, "definitions": "An energy of solution is that of moving one atom from its own crystal (fcc Al, relaxed in each semilocal method on a dense mesh), or from the vacuum, to the lowest site found in a cell. Any electrons go to or from the middle of that method's gap. A real contact sets another Fermi level, and each eV higher adds the charge × 1 eV, so a negative energy needn't mean that the metal dissolves. A charge is the whole cell's, and needn't be the guest's oxidation state. Its images are corrected by Kumagai and Oba's scheme. Charges from 0 to +2 were tried. A learned potential relaxed over 100 starts in a cell, in its voids and its bonds, and at each charge r²SCAN relaxed the lowest few and some others. The guest replaces no atom, so a slow reaction with the film could end lower. A charge has values only if r²SCAN leaves no loose electron, hole or spin in the film in at least half of the cells, though the film's own bonds may take up or give a pair of electrons. A level under 0 or over the gap lies in a band. Two of the film's atoms count as bonded up to 0.33 Å over their covalent radii's sum, unless both are Si, Ge, B or P and they share two or more N, O or C neighbours. A bond is listed as broken or made only if their distance also changes by over 0.5 Å, and a metal's contacts with metals, Si or Ge aren't listed.", "stablest_charge_at_mid-gap": {"r²SCAN": "+1", "r²SCAN+rVV10": "+1", "PBEsol": "+1", "HSE06": "+1", "DD-PBE0": "+1"}, "its_mean_energy_of_solution_eV": {"from_its_crystal": {"r²SCAN": 1.08, "r²SCAN+rVV10": 0.98, "PBEsol": 1.07}, "from_the_free_atom": {"r²SCAN": -2.51, "r²SCAN+rVV10": -2.76, "PBEsol": -2.74, "HSE06": -2.6, "DD-PBE0": -2.95}}, "references'_moments_μB": {"the_free_atom": 1.0}, "mean_charge_levels_over_the_valence_edge_eV": {"r²SCAN": {"+2/+1": 1.4, "+1/0": 4.01}, "r²SCAN+rVV10": {"+2/+1": 1.42, "+1/0": 4.03}, "PBEsol": {"+2/+1": 0.82, "+1/0": 3.92}, "HSE06": {"+2/+1": 2.09, "+1/0": 4.9}, "DD-PBE0": {"+2/+1": 4.45, "+1/0": 6.98}}, "methods_agree_on": {"the_stablest_charge": true, "the_sign_from_its_crystal": true, "the_sign_from_the_free_atom": true}, "by_charge": {"0": {"mean_from_its_crystal_eV": {"r²SCAN": 1.86, "r²SCAN+rVV10": 1.82, "PBEsol": 2.12}, "mean_from_the_free_atom_eV": {"r²SCAN": -1.73, "r²SCAN+rVV10": -1.92, "PBEsol": -1.69, "HSE06": -1.47, "DD-PBE0": -1.46}, "r²SCAN_lowest_sites": {"cell 1": {"from_its_crystal_eV": 1.65, "film's_bonds_changed": {"broken": {"Si–O": 2}}, "neighbours_Å": "O 1.70, O 1.71, O 1.81, O 1.83", "guest's_Bader_charge_e": 2.6, "cell's_moment_μB": 1.0, "guest's_Hirshfeld_moment_μB": 0.02, "highest_filled_level": {"over_the_film's_valence_edge_eV": 4.46, "share_on_the_guest": 0.0}, "atoms_within_3.6_Å_of_the_guest_xyz": "O -1.29 1.09 -0.22; O -0.44 -1.65 0.07; O 1.49 0.27 -0.99; O 0.91 1.06 1.18; Si 2.34 1.61 0.16; O -0.63 0.16 2.86; Si 0.14 1.55 2.54; Si -2.27 1.49 -1.40; Si 2.31 -0.39 -2.25; Si -0.99 -3.05 -0.49; O -1.61 0.97 -2.79; O -0.40 -1.35 -3.19"}, "cell 2": {"from_its_crystal_eV": 2.06, "film's_bonds_changed": {"broken": {"Si–O": 2}}, "neighbours_Å": "O 1.69, O 1.70, O 1.81, O 1.86", "guest's_Bader_charge_e": 2.59, "cell's_moment_μB": 1.0, "guest's_Hirshfeld_moment_μB": 0.02, "highest_filled_level": {"over_the_film's_valence_edge_eV": 4.28, "share_on_the_guest": 0.0}, "atoms_within_3.6_Å_of_the_guest_xyz": "O 0.01 1.47 -0.84; O 0.48 0.22 1.62; O -1.58 -0.84 -0.31; O 0.64 -1.19 -1.28; Si -1.16 -1.54 -2.02; Si 1.09 1.98 -1.89; Si -2.71 -1.25 0.78; Si 1.82 -0.89 -2.42; O -1.98 -1.22 2.21; O 2.02 0.72 -2.41; Si 0.50 0.09 3.21"}}}, "+1": {"mean_from_its_crystal_eV": {"r²SCAN": 1.08, "r²SCAN+rVV10": 0.98, "PBEsol": 1.07}, "mean_from_the_free_atom_eV": {"r²SCAN": -2.51, "r²SCAN+rVV10": -2.76, "PBEsol": -2.74, "HSE06": -2.6, "DD-PBE0": -2.95}, "r²SCAN_lowest_sites": {"cell 1": {"from_its_crystal_eV": 1.07, "charge_correction_in_that_eV": 0.47, "film's_bonds_changed": {"broken": {"Si–O": 1}}, "neighbours_Å": "O 1.68, O 1.82, O 1.93, O 1.97, O 2.06", "guest's_Bader_charge_e": 2.6, "cell's_moment_μB": 0, "highest_filled_level": {"over_the_film's_valence_edge_eV": 0.0, "share_on_the_guest": 0.01}, "atoms_within_3.6_Å_of_the_guest_xyz": "O -0.52 -1.58 -0.23; O -0.85 1.40 -0.81; O 1.04 1.49 0.66; O 1.35 0.39 -1.39; O -0.53 0.27 1.98; Si 0.94 2.11 -1.03; Si 0.27 1.76 2.08; Si -0.98 -2.97 -0.91; Si -2.08 1.67 -1.89; Si -1.84 -0.35 2.87; Si 2.38 -0.24 -2.54; O -3.03 -0.36 1.79"}, "cell 2": {"from_its_crystal_eV": 1.09, "charge_correction_in_that_eV": 0.45, "film's_bonds_changed": {"broken": {"Si–O": 1}}, "neighbours_Å": "O 1.69, O 1.80, O 1.85, O 1.93, O 2.10", "guest's_Bader_charge_e": 2.6, "cell's_moment_μB": 0, "highest_filled_level": {"over_the_film's_valence_edge_eV": 1.01, "share_on_the_guest": 0.01}, "atoms_within_3.6_Å_of_the_guest_xyz": "O 0.52 1.29 0.95; O -0.76 -1.49 0.66; O -1.76 0.48 -0.33; O 0.59 0.47 -1.78; O 2.00 -0.63 -0.21; Si 2.23 0.21 -1.63; Si -2.69 -0.94 0.45; Si 0.25 1.84 2.42; Si -0.37 -3.05 0.29; Si -2.27 1.94 -0.89; Si -0.19 1.37 -2.97; O -1.39 2.12 -2.23; O -0.58 -3.06 -1.34; O -2.78 -0.25 1.92; O -0.69 0.78 3.24; O 1.18 -3.17 0.66; Si 3.31 -0.81 0.86"}}}, "+2": {"mean_from_its_crystal_eV": {"r²SCAN": 2.92, "r²SCAN+rVV10": 2.74, "PBEsol": 3.11}, "mean_from_the_free_atom_eV": {"r²SCAN": -0.67, "r²SCAN+rVV10": -1.0, "PBEsol": -0.7, "HSE06": -0.93, "DD-PBE0": -1.91}, "r²SCAN_lowest_sites": {"cell 1": {"from_its_crystal_eV": 2.75, "charge_correction_in_that_eV": 1.7, "film's_bonds_changed": {"broken": {"Si–O": 1}}, "neighbours_Å": "O 1.68, O 1.84, O 1.84, O 1.96, O 2.01", "guest's_Bader_charge_e": 2.6, "cell's_moment_μB": 1.0, "atoms_within_3.6_Å_of_the_guest_xyz": "O -1.60 -0.38 0.31; O 0.86 1.39 0.84; O 0.83 -1.21 -1.12; O -0.06 1.42 -1.35; O 0.72 -1.35 1.31; Si 1.04 -2.43 0.08; Si 0.54 2.59 -0.31; Si -2.43 -0.95 1.57; Si 0.37 -1.60 -2.75; Si 0.05 -1.53 2.93; Si 0.37 1.34 -3.01; Si 1.91 1.61 2.19; O 0.03 -0.17 -3.39; O -1.46 -1.85 2.53; O -0.14 -3.46 -0.21; O 2.60 0.19 2.42; O -0.58 3.54 0.22"}, "cell 2": {"from_its_crystal_eV": 3.1, "charge_correction_in_that_eV": 1.76, "film's_bonds_changed": {"broken": {"Si–O": 1}}, "neighbours_Å": "O 1.68, O 1.89, O 1.89, O 1.94, O 1.97", "guest's_Bader_charge_e": 2.6, "cell's_moment_μB": 1.0, "guest's_Hirshfeld_moment_μB": 0.01, "highest_filled_level": {"over_the_film's_valence_edge_eV": -1.37, "share_on_the_guest": 0.01}, "lowest_empty_level": {"over_the_film's_valence_edge_eV": 1.54, "share_on_the_guest": 0.01}, "atoms_within_3.6_Å_of_the_guest_xyz": "O 0.33 1.33 0.96; O 0.46 0.45 -1.77; O -0.93 -1.48 0.71; O 1.83 -0.62 -0.18; O -1.90 0.44 -0.27; Si 2.11 0.20 -1.63; Si -2.54 -0.85 0.59; Si 0.05 1.84 2.46; Si -0.52 -3.10 0.33; Si -2.44 1.95 -0.84; Si -0.33 1.38 -2.95; O -1.53 2.08 -2.16; O 1.02 -3.13 0.71; O -0.77 -3.02 -1.27; O -0.92 0.73 3.17; Si 3.15 -0.82 0.92; O 2.87 1.56 -1.31; O 2.73 -0.19 2.31"}}}}, "doubts": ["The cells are too small for a higher charge, which may be stabler."], "notes_on_the_results": {"doubts": ["At charge +2 in cell 1, in r²SCAN, r²SCAN+rVV10, PBEsol, HSE06 and DD-PBE0, much of the spin lies in the film, away from the guest."]}, "run_times": ["the guest's starting places, by geometry alone, 2 runs: 8 s each on 4 vCPUs (AMD EPYC).", "relaxations with a learned potential, and not DFT, 12 runs (109 atoms): 7 to 25 s each on one shared H100.", "relaxations at each charge, in r²SCAN at the searches' cutoff, in our DFT code, 2 runs (109 atoms): 986 to 1,047 s each on 8 vCPUs (AMD EPYC).", "single points in r²SCAN, then r²SCAN+rVV10, then PBEsol, with the search for lower states, in our DFT code, 8 runs (108 to 109 atoms): 68 to 250 s each on 8 vCPUs (AMD EPYC, Intel Xeon).", "single points in HSE06, then DD-PBE0, with the search for lower states, in our DFT code, 8 runs (108 to 109 atoms): 13 to 28 s each on one H200.", "relaxations of the film with the guest taken out, in r²SCAN at the searches' cutoff, in our DFT code, 2 runs (108 atoms): 352 to 385 s each on 4 vCPUs (AMD EPYC).", "the free atom in r²SCAN, in our DFT code (1 atoms): 227 s on 8 vCPUs (AMD EPYC).", "the free atom in r²SCAN+rVV10, in our DFT code (1 atoms): 298 s on 8 vCPUs (AMD EPYC).", "the free atom in PBEsol, in our DFT code (1 atoms): 52 s on 8 vCPUs (AMD EPYC).", "the free atom in HSE06, in our DFT code (1 atoms): 107 s on 8 vCPUs (AMD EPYC).", "the free atom in DD-PBE0, in our DFT code (1 atoms): 136 s on 8 vCPUs (AMD EPYC).", "the guest's own crystal, relaxed in r²SCAN, in our DFT code (1 atoms): 9 s on 8 vCPUs (AMD EPYC).", "the guest's own crystal, relaxed in r²SCAN+rVV10, in our DFT code (1 atoms): 8 s on 8 vCPUs (AMD EPYC).", "the guest's own crystal, relaxed in PBEsol, in our DFT code (1 atoms): 6 s on 8 vCPUs (AMD EPYC)."]}